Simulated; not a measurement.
{"formula": "TlBiTe2", "space_group": "R-3m", "property": "vacancy", "of": {"defect": "Tl vacancy", "charge": 0}, "method": {"name": "r²SCAN+rVV10 supercell, relaxed in a fixed cell", "program": "dft", "known_error": "In 25 pure metals the vacancy's energy was 0.3 eV from the measured one on average and up to 1.1 eV off, and five vacancies other than O's in compounds with a gap were 0.2 to 1.1 eV too low; no alloy or metallic compound was checked, and of magnetic compounds only two oxides, whose O vacancies were 0.3 and 0.9 eV too high."}, "notes": ["It is in a supercell of 64 atoms that repeats every 13.1 Å.", "In the compound the chemical potential of Tl is at most its element's, and wherever it is lower, the vacancy costs less by as much.", "This functional tends to spread holes that may really be localised, with a distortion and a deep level, and no starting structure was made to localise a single one.", "Only the neutral defect was calculated, though in a crystal with a gap a charged one may cost less.", "The values leave out spin–orbit coupling.", "The remaining notes are on the crystal's structure and ground state.", "Without spin–orbit coupling, the gap in r²SCAN+rVV10 of a compound of Pb, Bi or Po can be far wider than the real one, as it is in PbTe and Bi₂Te₃.", "With spin–orbit coupling a gap in r²SCAN+rVV10 is usually too narrow, so it needn't be nearer the real one than the gap without."], "caution": "Some of these results are doubtful; see the notes after them.", "structure": {"cell": {"a": 4.522, "c": 23.504}, "sites": [["Tl", "3a", 0, 0, 0], ["Bi", "3b", 0, 0, 0.5], ["Te", "6c", 0, 0, 0.242]], "relaxed_in": "r²SCAN+rVV10", "starting_structure": "a calculated one from the Materials Project"}, "values": {"formation_energy_with_its_atom_put_in_its_element_eV": 1.03, "the_same_with_no_atom_moved_eV": 1.12, "element_as": "hcp Tl (space group P6_3/mmc)", "change_of_net_moment_muB": null}, "ground_state": {"method": "r²SCAN+rVV10", "program": "dft", "energy_above_hull_meV_per_atom": 0, "magnetic_order": "none"}, "notes_on_the_results": {"notes": ["Relaxing moves the nearest atoms: 6 Te by 0.01 Å inwards.", "It has no moment in this cell, where both spins share an odd number of electrons equally, though a lone vacancy would have at least one unpaired. The crystal's gap in r²SCAN+rVV10 is 0.55 eV, and the vacancy leaves 1.0 holes in the valence band or near it. Electrons or holes crowd the band of so small a cell, and an estimate of that, 0.24 eV, has been taken off the energy. Even so, the vacancy's energy can lie 0.5 eV from a lone one's.", "A learned potential (PET-OMat) gave DFT its first guess, and found no other low minimum by pushing the atoms around this vacancy."]}, "run_times": {"this_property": ["The learned potential PET-OMat, relaxations of a supercell with a vacancy (63 atoms, 1 defect position): 37 s on 16 vCPUs (AMD EPYC).", "r²SCAN+rVV10 relaxation in a fixed cell, 2 runs (4 k-points): 24 s (63 atoms, 5 steps) and 28 s (64 atoms, 3 steps) on 16 vCPUs (Intel Xeon).", "r²SCAN+rVV10 single point, 4 runs (63 atoms): from 14 s (4 k-points) to 45 s (4 k-points, spin-polarised) on 16 vCPUs, summing to 1.8 min.", "r²SCAN+rVV10 single point, 2 runs (4 atoms): 5 s (64 k-points) and 6 s (432 k-points) on 4 vCPUs.", "Together these used 54 vCPU-minutes.", "Its runs, timed or not, include those on the perfect crystal, but not any shared ones behind its element's energy."]}}